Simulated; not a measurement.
{"formula": "AgNi2GaF8", "space_group": "Cmmm", "property": "electronic permittivity and Born charges", "method": {"name": "HSE06 perturbation theory, with the ions held, on the structure from r²SCAN+U (U = 2.4 eV on Ni), in its magnetic order", "program": "dft", "known_error": "In our tests of HSE06 on 15 magnetic insulators, beside four in which it gave no value or didn't finish, the electronic permittivity was typically 6% from the measured one, and no crystal's mean error was much over 10%, except in two compounds of Eu, whose values were 20 and 51% too high."}, "notes": ["The indices and the reflectance, at normal incidence, hold well below the gap and above the vibrations, and the polarisability is by Clausius and Mossotti's relation. A single permittivity is a mean over directions, and the single index and the reflectance follow from the mean electronic permittivity. The principal indices are listed lowest first, and the birefringence is their spread.", "Tensors have x along a and y in the plane of a and b, and a Born tensor is that of the atom at its site's listed position, with a row for each direction of the field. An element's sites are numbered in the structure's order.", "The structure's stability wasn't tested in HSE06.", "The remaining notes are on the crystal's structure and ground state.", "In our tests on five chlorides and bromides, the gap in r²SCAN with a U was up to 1.5 eV too narrow. We have tested no fluoride, whose gap may be several eV too narrow.", "r²SCAN+U can choose the wrong magnetic order, or give one to a crystal that really has none."], "values": {"electronic_permittivity": 2.43, "refractive_index": 1.56, "principal_refractive_indices": [1.543, 1.549, 1.587], "birefringence": 0.043, "reflectance_below_the_gap": 0.048, "electronic_polarisability_Å3_per_formula_unit": 11.3, "electronic_permittivity_tensor": [[2.38, 0, 0], [0, 2.4, 0], [0, 0, 2.52]], "born_charges_e": [{"site": "Ag", "mean": 1.33, "tensor": [[1.06, 0, 0], [0, 1.48, 0], [0, 0, 1.44]]}, {"site": "Ni", "mean": 2.24, "tensor": [[2.35, 0, 0], [0, 1.89, 0], [0, 0, 2.5]]}, {"site": "Ga", "mean": 3.26, "tensor": [[3.17, 0, 0], [0, 3.33, 0], [0, 0, 3.28]]}, {"site": "F1", "mean": -1.1, "tensor": [[-0.65, 0, 0], [0, -1.32, 0], [0, 0, -1.33]]}, {"site": "F2", "mean": -1.16, "tensor": [[-0.67, 0, 0], [0, -1.66, 0], [0, 0, -1.16]]}, {"site": "F3", "mean": -1.14, "tensor": [[-1.57, 0, 0.2], [0, -0.66, 0], [0.22, 0, -1.18]]}]}, "structure": {"cell": {"a": 6.656, "b": 6.807, "c": 6.489}, "sites": [["Ag", "2a", 0, 0, 0], ["Ni", "4l", 0, 0.5, 0.2528], ["Ga", "2d", 0, 0, 0.5], ["F", "4i", 0, 0.3286, 0], ["F", "4j", 0, 0.2915, 0.5], ["F", "8o", 0.2032, 0, 0.2999]], "relaxed_in": "r²SCAN+U (U = 2.4 eV on Ni)", "starting_structure": "a calculated one from the Alexandria database"}, "ground_state": {"method": "r²SCAN+U", "program": "dft", "energy_above_hull_meV_per_atom": 85, "magnetic_order": "antiferromagnetic"}, "run_times": {"this_property": ["HSE06 single point (12 atoms, 32 k-points, spin-polarised): 19 s on 16 vCPUs (AMD EPYC).", "HSE06 DFPT permittivity and Born charges with their ground state (12 atoms, 32 k-points, further k-points of its own for the field's response, spin-polarised): 5.2 min on 16 vCPUs (Intel Xeon).", "Together these used 89 vCPU-minutes."]}}